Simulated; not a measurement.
{"formula": "WMoRh2", "space_group": "Pmm2", "property": "relaxed structure and formation energy", "method": {"name": "r²SCAN", "program": "dft", "known_error": "On alloys and other crystals with few anions or none in our tests, it missed measured formation enthalpies by 0.05 eV per atom and volumes by 1.5% on average. Its competing phases and elements may have used any of our builds. Put on one zero, their energies agreed within 0.13 meV per atom in nine of ten, but about one magnetic run in fifty ended in another state."}, "notes": ["A learned potential took the relaxation's first steps, and DFT finished it. No distortion of lower symmetry was looked for, except any that an order of spins or orbitals brings, so the crystal may be unstable against one.", "The values with spin–orbit coupling rest on a further run, with no atom moved. All the others leave it out.", "The hull is built from a list of measured and predicted phases of these elements, in the same method. Most of those were relaxed by a learned potential and then loosely by DFT, which in a few left the potential's cell as it was.", "In our tests the cohesive energies of 22 transition metals missed by 0.4 eV per atom on average, and a compound carries its elements' errors in proportion.", "The states at the Fermi level are averaged over about 0.1 eV.", "A label such as Rh1 counts that element's sites, in the structure's order.", "The formation energy is relative to bcc W, bcc Mo and fcc Rh.", "Our list of phases has no other structure of this formula, so none was compared."], "structure": {"cell": {"a": 2.739, "b": 4.417, "c": 4.809}, "sites": [["W", "1a", 0, 0, 0], ["Mo", "1b", 0, 0.5, 0.3437], ["Rh", "1c", 0.5, 0, 0.4967], ["Rh", "1d", 0.5, 0.5, 0.8449]], "relaxed_in": "r²SCAN", "before_relaxation": {"source": "a calculated one from the Open Quantum Materials Database", "space_group": "Pmm2", "cell": {"a": 2.763, "b": 4.445, "c": 4.834}, "sites": [["W", "1a", 0, 0, 0], ["Mo", "1b", 0, 0.5, 0.3416], ["Rh", "1c", 0.5, 0, 0.495], ["Rh", "1d", 0.5, 0.5, 0.8456]]}}, "values": {"formation_energy_eV_per_atom": -0.17, "energy_above_hull_meV_per_atom": 28, "cohesive_energy_eV_per_atom": 6.29, "band_gap_eV": 0.0, "states_at_fermi_level_per_eV_per_atom": 0.71, "unenhanced_sommerfeld_coefficient_mJ_per_K2_per_mol_of_atoms": 1.68, "density_g_per_cm3": 13.86, "volume_Å3_per_atom": 14.55, "magnetic_order": "none", "formation_energy_with_spin_orbit_eV_per_atom": -0.162, "band_gap_with_spin_orbit_eV": 0.0, "states_at_fermi_level_with_spin_orbit_per_eV_per_atom": 0.71, "dimensions_of_bonding": 3, "is_polar": true, "nearest_neighbours_Å": {"Mo–Rh": 2.7, "W–Rh": 2.7}, "neighbours": {"W": "8 Rh (4 at 2.70, 2 at 2.75 and 2 at 2.78 Å), 2 W at 2.74 Å and 2 Mo at 2.76 Å [anticuboctahedron]", "Mo": "8 Rh (4 at 2.70, 2 at 2.76 and 2 at 2.77 Å), 2 Mo at 2.74 Å and 2 W at 2.76 Å [anticuboctahedron]", "Rh1": "4 Mo at 2.70 Å, 4 Rh (2 at 2.74 and 2 at 2.77 Å) and 4 W (2 at 2.75 and 2 at 2.78 Å) [anticuboctahedron]", "Rh2": "4 W at 2.70 Å, 4 Rh (2 at 2.74 and 2 at 2.77 Å) and 4 Mo (2 at 2.76 and 2 at 2.77 Å) [anticuboctahedron]"}, "lowest_mixture_of_other_formulas": [{"formula": "WRh2", "space_group": "Pnma", "share_of_atoms": 0.75, "formation_energy_eV_per_atom": -0.264, "structure_is_from": "Alexandria"}, {"formula": "Mo", "share_of_atoms": 0.25}], "energy_above_that_mixture_meV_per_atom": 28}, "notes_on_the_results": {"notes": ["No lower state came from starting with parallel or opposed spins."]}, "run_times": {"relaxation_and_ground_state": ["The learned potential PET-MAD, first guess at the structure, which DFT may not use (4 atoms): 9 s on 4 vCPUs (AMD EPYC).", "r²SCAN single point, 19 runs: from 7 s (4 atoms, 540 k-points, light settings) to 27 s (8 atoms, 294 k-points, spin-polarised, light settings) on 4 vCPUs (AMD EPYC), summing to 4.6 min.", "r²SCAN relaxation (4 atoms, 648 k-points, 5 steps): 15 s on 4 vCPUs (AMD EPYC).", "r²SCAN relaxation (4 atoms, 3,520 k-points, 5 steps): 20 s on 16 vCPUs (AMD EPYC).", "r²SCAN single point with band energies (4 atoms, 720 k-points, bands at 569 k-points): 17 s on 4 vCPUs (AMD EPYC).", "r²SCAN single point with density of states (4 atoms, 2,592 k-points): 26 s on 4 vCPUs (AMD EPYC).", "r²SCAN+SOC single point with density of states (4 atoms, 2,592 k-points): 29 s on 16 vCPUs (AMD EPYC).", "Together these used 36 vCPU-minutes."]}}